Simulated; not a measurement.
{"formula": "Rb2TlInF6", "space_group": "Fm-3m", "property": "Bader charges", "method": {"name": "r²SCAN, with Bader's analysis of the density", "program": "our DFT code", "known_error": "In our tests on over 100 crystals, our DFT code's and VASP's mean charges of an element differed by 0.01 e in the median, and by about 0.3 e at most, in perchlorates, where our DFT code's match a calculation with all the electrons."}, "notes": ["A Bader charge is not an oxidation state: in a salt it's usually smaller, and in an alloy it also counts how the atoms share the space.", "Our own script averages the atoms' charges, and gives any maximum of the density on a bond between two like atoms of a non-metal or metalloid to those atoms.", "The values leave out spin–orbit coupling.", "The remaining notes are on the crystal's structure and ground state.", "Without spin–orbit coupling, the gap in r²SCAN of a halide of Tl or Pb is typically about 10% too narrow.", "With spin–orbit coupling a gap in r²SCAN is usually too narrow, so it needn't be nearer the real one than the gap without."], "values": {"mean_charges_e": {"Rb": 0.92, "Tl": 0.89, "In": 2.16, "F": -0.82}, "mean_basin_volumes_Å3": {"Rb": 29.6, "Tl": 26.9, "In": 11.0, "F": 17.8}}, "structure": {"cell": {"a": 9.346}, "sites": [["Rb", "8c", 0.25, 0.25, 0.25], ["Tl", "4a", 0, 0, 0], ["In", "4b", 0.5, 0.5, 0.5], ["F", "24e", 0.2782, 0, 0]], "relaxed_in": "r²SCAN", "starting_structure": "a calculated one from the Materials Project"}, "ground_state": {"method": "r²SCAN", "program": "our DFT code", "energy_above_hull_meV_per_atom": 31, "magnetic_order": "none"}, "run_times": {"this_property": ["Our DFT code, r²SCAN single point with Bader charges (10 atoms, 6×6×6 k-mesh): 7 s on 4 vCPUs (Intel Xeon)."]}}